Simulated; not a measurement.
{"formula": "Pu(IO3)4", "space_group": "P4_2/n", "property": "lattice thermal conductivity", "of": {"temperature_K": 300}, "method": {"name": "the phonons' Boltzmann equation by relaxation times, with three-phonon and isotope scattering but none by spins, and wave-like tunnelling between branches, on forces from r²SCAN+rVV10", "program": "The DFT code and phono3py 4.13, with our own scripts for the force constants", "known_error": "In our tests near 300 K, some in PBEsol, crystals that were too anharmonic for this method or had imaginary modes came out at 0.3 to 4 times the measured value."}, "notes": ["The forces are those of the ferromagnetic state that was calculated, at 0 K. Heat that the spins carry is left out, and so is their scattering of phonons. That scattering would lower the lattice's part, above all where the spins are disordered. In our test at 300 K, MnF₂, MnO and MnTe, and NiO and Fe₂O₃ with a U, came out at 0.7 to 1.4 times their measured conductivities, but Cr₂O₃ at 3.4 times.", "Pu is taken as one isotope, and the defects that radioactive decay leaves in a real crystal, which lower its conductivity, are left out.", "Wavevectors q are in the reciprocal axes of the conventional cell.", "The vibrations are calculated without spin–orbit coupling, which can shift them with such heavy atoms.", "We haven't tested the vibrations of any compound of Np, Pu, Am or Cm against measurement.", "The remaining notes are on the crystal's structure and ground state.", "A partly filled 5f shell has several states in r²SCAN, and a calculation can end in one that is up to 0.1 eV per atom above the lowest, with another gap and another ranking of the magnetic orders.", "r²SCAN puts the filled 5f levels of plutonium too high and the empty ones too low, so the real gap may be much wider than r²SCAN's, as it was by 1.5 to 2 eV in our tests of three dioxides.", "r²SCAN+rVV10 can choose the wrong magnetic order, or give one to a crystal that really has none."], "caution": "Some of these results are doubtful; see the notes after them.", "values": {"conductivity_W_per_m_K": null}, "structure": {"origin_choice": 2, "cell": {"a": 9.728, "c": 5.311}, "sites": [["Pu", "2a", 0.25, 0.25, 0.25], ["I", "8g", 0.0285, 0.7494, 0.2206], ["O", "8g", 0.0581, 0.3353, 0.0415], ["O", "8g", 0.0918, 0.3266, 0.5503], ["O", "8g", 0.1256, 0.8355, 0.7536]], "relaxed_in": "r²SCAN+rVV10", "starting_structure": "a measured one from the Crystallography Open Database"}, "ground_state": {"method": "r²SCAN+rVV10", "program": "dft", "energy_above_hull_meV_per_atom": 0, "magnetic_order": "ferromagnetic", "kind_of_order_is_decided_in_this_method": false}, "notes_on_the_results": {"notes": ["The conductivity isn't settled, since the fitted force constants give imaginary phonons, among them one of 7i cm⁻¹ at q = (5/12, 1/4, 0) (in the Brillouin zone of P4_2/n), moving the atoms mostly along c, with 53% of its kinetic energy on I, 27% on Pu and 20% on O, which may be the fit's error or a real instability.", "With the imaginary modes simply left out, phono3py gives 0.80 W/(m K) at 300 K, as a mean over directions, with principal values from 0.68 to 1.1. That is by relaxation times and tunnelling, and without four-phonon scattering. It may be far off, and counts as no value. In our test in DFT, five real crystals with modes of up to 110i cm⁻¹ came out at 0.3 to 1.9 times their measured conductivities.", "Its harmonic spectrum, by frozen waves, isn't settled, since shifts of the atoms by about 0.003 Å changed the energy or the moments by more than harmonic forces allow. So its stability isn't known, and the same may have spoilt the numbers here.", "The remaining notes are on the crystal's structure and ground state.", "The ground state's moments on plutonium are the spins alone, without the orbital moments that spin–orbit coupling brings. The real moments on plutonium, and their order, may be quite different, or they may vanish.", "The magnetic order is undecided, since the lowest states are too close to rank with confidence."]}, "run_times": {"this_property": ["Drawing of randomly displaced supercells: 3 s on 4 vCPUs (AMD EPYC).", "r²SCAN+rVV10 single point, with its SCF unconverged, 9 runs (spin-polarised): from 25 min (102 atoms, 2×2×2 k-mesh) to 4.7 h (170 atoms, 9 k-points) on 16 vCPUs (AMD EPYC), summing to 14 h.", "r²SCAN+rVV10 single point, 10 runs (spin-polarised): from 22 min (136 atoms, 4 k-points) to 2.9 h (170 atoms, 9 k-points) on 32 vCPUs, summing to 15 h.", "r²SCAN+rVV10 single point, 37 runs (spin-polarised): from 14 min (102 atoms, 2×2×2 k-mesh) to 3.5 h (170 atoms, 9 k-points) on 16 vCPUs (AMD EPYC), summing to 27 h.", "r²SCAN+rVV10 single point, out of memory (170 atoms, 4 k-points, spin-polarised): 2 s on 32 vCPUs (AMD EPYC).", "PBEsol+U single point, 2 runs (34 atoms, 24 k-points, spin-polarised): 59 to 77 s each on 4 vCPUs (AMD EPYC).", "PBEsol+U search for the lowest filling of the orbitals (34 atoms, 8 k-points, spin-polarised, light settings): 4.0 min on 4 vCPUs (AMD EPYC).", "PBEsol+U relaxation, 2 runs (34 atoms, spin-polarised): 49 s (72 k-points, 2 steps) and 2.9 min (24 k-points, 12 steps) on 16 vCPUs (AMD EPYC).", "PBEsol+U single point with band energies, 2 runs (34 atoms, 72 k-points, spin-polarised): 47 s (bands at 6 k-points) and 70 s (bands at 42 k-points) on 16 vCPUs (AMD EPYC).", "PBEsol+U DFPT permittivity and Born charges with their ground state (34 atoms, 45 k-points, 96-point k-mesh for the field's response in a reduced basis, spin-polarised): 7.7 min on 32 vCPUs (AMD EPYC).", "phono3py, harmonic phonons, after a fit of force constants to given forces (34 atoms, 175 q-points): 88 s on 16 vCPUs (AMD EPYC).", "phono3py, phonon Boltzmann transport by relaxation times with three-phonon scattering, after a fit of force constants to given forces (34 atoms, 175 q-points): 3.3 min on 16 vCPUs (AMD EPYC).", "Together these used 1150 vCPU-hours."]}}